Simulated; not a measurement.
{"formula": "AuP2", "space_group": "C2/c", "property": "orbital make-up of the electronic states", "method": {"name": "r²SCAN, with Löwdin's projections of the states", "program": "our DFT code", "known_error": "In our tests on 61 crystals, our DFT code and VASP agreed within 0.05 eV on a centre and 1 point on a share nine times in ten, but another choice of orbitals often changes a share by 10 to 60% of itself, and typically moves a centre by 0.1 eV, or by 0.3 for an early metal's d and 0.7 for a metal's p."}, "notes": ["Our DFT code projects the states on free atoms' orbitals, made orthogonal by Löwdin's method, and our own script averages over energy, so counts and shares are approximate.", "A shell's centre is the mean energy of the middle 80% of its filled states, over all its element's atoms, and its marks are the means around their 10% and 90% points. Its count includes its share of the bonds, so a formally empty shell has one too.", "Energies are from the Fermi level, and states are counted down to −12 eV, or −17 for P 3p. A shell may have gaps between its marks, so its centre is a mean and needn't be a level. Weight in a distant band can pull a mark far out, and the centre too.", "Densities of states are of both spins, and are converged to about 5%, except beside narrow peaks and in dips. Those at the Fermi level are averaged over about 0.1 eV, so beside a steep edge they take in its tail.", "The rest of the states lies in shells that aren't named, such as most elements' outer s, or in no orbital, as between the atoms. Most metals' empty p shells aren't projected on, so their neighbours' counts and shares take in part of that weight.", "These states are calculated without spin–orbit coupling, which would split Au 5d."], "values": {"filled_shells": {"Au 5d": {"electrons_per_atom": 9.5, "centre_eV": -5.53, "lower_mark_eV": -7.2, "upper_mark_eV": -3.8}, "P 3p": {"electrons_per_atom": 3.5, "centre_eV": -5.25, "lower_mark_eV": -10.0, "upper_mark_eV": -1.8}}, "states_at_the_fermi_level_per_eV_per_atom": 0.39, "mean_states_per_eV_per_atom_in_ranges_from_the_fermi_level": {"−1.5 to 0 eV": 0.22, "−0.3 to 0 eV": 0.38, "0 to 0.3 eV": 0.43, "0 to 1.5 eV": 0.35}, "shares_at_the_fermi_level_percent": {"P 3p": 55, "Au 5d": 18, "the rest": 27}, "states_at_the_fermi_level_per_eV_per_atom_of_its_element": {"Au 5d": 0.21, "P 3p": 0.32}}, "structure": {"cell": {"a": 7.344, "b": 6.103, "c": 6.154, "beta": 125.88}, "sites": [["Au", "4c", 0.25, 0.25, 0], ["P", "8f", 0.1803, 0.1305, 0.3337]], "relaxed_in": "r²SCAN", "starting_structure": "a calculated one, made by putting other elements into a structure from the Materials Project or the Crystallography Open Database and relaxing it with the learned potential PET-OMat"}, "ground_state": {"method": "r²SCAN", "program": "our DFT code", "energy_above_hull_meV_per_atom": 56, "magnetic_order": "none"}, "notes_on_the_results": {"notes": ["Within 1.5 eV of the Fermi level the density of states, per eV and atom and averaged over about 0.1 eV, is highest (0.46) at +0.25 eV. Within 1.5 eV of the Fermi level it is lowest (0.006) at −1.40 eV."]}, "run_times": {"this_property": ["Our DFT code, r²SCAN single point with density of states (6 atoms, 9×9×9 k-mesh, 16×16×16 k-mesh for the density of states): 14 s on 16 vCPUs (AMD EPYC)."]}}